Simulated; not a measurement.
{"formula": "K3CeF7", "space_group": "Cm", "property": "relaxed structure and formation energy", "method": {"name": "r²SCAN", "program": "dft", "known_error": "On oxides and halides in our tests, it missed measured formation enthalpies by 0.07 eV per atom and volumes by 1% on average. Its competing phases and elements may have used any of our builds. Put on one zero, their energies agreed within 0.13 meV per atom in nine of ten, but about one magnetic run in fifty ended in another state."}, "notes": ["A learned potential took the relaxation's first steps, and DFT finished it. No distortion of lower symmetry was looked for, except any that an order of spins or orbitals brings, so the crystal may be unstable against one.", "The hull is built from a list of measured and predicted phases of these elements, in the same method. Most of those were relaxed by a learned potential and then loosely by DFT, which in a few left the potential's cell as it was.", "A label such as K1 counts that element's sites, in the structure's order.", "The formation energy is relative to bcc K, fcc Ce and F₂ molecules.", "Our list of phases has no other structure of this formula, so none was compared.", "The gap of a halide in r²SCAN is typically 25 to 35% too narrow, by our tests."], "structure": {"cell": {"a": 8.677, "b": 8.267, "c": 7.091, "beta": 124.81}, "sites": [["K", "2a", 0, 0, 0], ["K", "4b", 0.0046, 0.2666, 0.522], ["Ce", "2a", 0.4556, 0, 0.9858], ["F", "2a", 0.1398, 0, 0.7567], ["F", "2a", 0.363, 0, 0.2222], ["F", "2a", 0.644, 0, 0.8668], ["F", "4b", 0.1343, 0.3105, 0.2391], ["F", "4b", 0.3699, 0.2223, 0.7725]], "relaxed_in": "r²SCAN", "before_relaxation": {"source": "a calculated one from the Alexandria database", "space_group": "Cm", "cell": {"a": 8.774, "b": 8.428, "c": 7.177, "beta": 124.75}, "sites": [["K", "2a", 0, 0, 0], ["K", "4b", 0.004, 0.2667, 0.5245], ["Ce", "2a", 0.4601, 0, 0.9929], ["F", "2a", 0.1416, 0, 0.7563], ["F", "2a", 0.3634, 0, 0.2235], ["F", "2a", 0.6452, 0, 0.8721], ["F", "4b", 0.137, 0.3138, 0.2432], ["F", "4b", 0.3711, 0.2204, 0.7793]]}}, "values": {"formation_energy_eV_per_atom": -3.517, "energy_above_hull_meV_per_atom": 5, "cohesive_energy_eV_per_atom": 4.67, "band_gap_eV": 3.32, "gap_is_direct": true, "least_direct_gap_eV": 3.32, "density_g_per_cm3": 3.1, "volume_Å3_per_atom": 18.98, "magnetic_order": "none", "dimensions_of_bonding": 3, "is_polar": true, "nearest_neighbours_Å": {"Ce–F": 2.21, "K–F": 2.6}, "neighbours": {"K1": "7 F at 2.60 to 2.93 Å", "K2": "7 F at 2.60 to 2.83 Å", "Ce": "7 F at 2.21 to 2.25 Å", "F1, F2, F3 and F5": "1 Ce at 2.22 to 2.25 Å and 3 K at 2.60 to 2.79 Å", "F4": "1 Ce at 2.21 Å and 3 K (1 at 2.72, 1 at 2.83 and 1 at 2.93 Å)"}, "shortest_distances_of_other_pairs_Å": {"K–K": 3.86}, "lowest_mixture_of_other_formulas": [{"formula": "K2CeF6", "space_group": "P-62m", "share_of_atoms": 0.545, "formation_energy_eV_per_atom": -3.648, "structure_is_from": "the Materials Project"}, {"formula": "K5CeF9", "space_group": "Cmc2_1", "share_of_atoms": 0.455, "formation_energy_eV_per_atom": -3.371, "structure_is_by_analogy": true}], "energy_above_that_mixture_meV_per_atom": 5}, "notes_on_the_results": {"notes": ["The relaxed crystal is itself among the listed phases, one built by analogy with a form of Na₃CeF₇.", "No moments survive from a start with parallel spins.", "The band gap is direct, at the zone-boundary point k = (0, 0, 0.5). The conduction bands are as low at the zone-boundary point k = (0.5, 0.5, 0), to within 0.01 eV. Here k is in the reciprocal axes of the conventional cell."]}, "run_times": {"relaxation_and_ground_state": ["The learned potential PET-MAD, first guess at the structure, which DFT may not use (11 atoms): 13 s on 4 vCPUs (Intel Xeon).", "r²SCAN single point, 2 runs (11 atoms): 25 s (48 k-points, spin-polarised) and 31 s (200 k-points) on 4 vCPUs (Intel Xeon).", "r²SCAN relaxation (11 atoms, 48 k-points, 5 steps): 33 s on 4 vCPUs (Intel Xeon).", "r²SCAN single point with band energies (11 atoms, 45 k-points, bands at 107 k-points): 8 s on 16 vCPUs (AMD EPYC).", "r²SCAN single point with band energies (11 atoms, 45 k-points, bands at 26 k-points): 29 s on 4 vCPUs (Intel Xeon).", "Together these used 11 vCPU-minutes."]}}